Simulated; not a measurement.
{"formula": "CaGeN2", "space_group": "I-42d", "property": "band gap under pressure", "method": {"name": "r²SCAN, from cells of slightly less and more volume with the shape and atoms relaxed, at 0 K", "program": "dft", "known_error": "In our tests of r²SCAN on nine mostly stiff crystals without moments, the gap's dE/d ln V was on average 1.0 eV from the measured one and its dE/dP 7 meV per GPa, though a soft crystal's error per GPa can be many times that."}, "notes": ["The remaining notes are on the crystal's structure and ground state.", "The gap in r²SCAN is typically 20 to 30% too narrow, by our tests."], "values": {"gap_slope_with_pressure_meV_per_GPa": 36.6, "gap_slope_with_log_volume_eV": -4.06, "least_direct_gap_slope_with_log_volume_eV": -4.06, "hydrostatic_bulk_modulus_GPa": 111}, "structure": {"cell": {"a": 5.419, "c": 7.158}, "sites": [["Ca", "4a", 0, 0, 0], ["Ge", "4b", 0, 0, 0.5], ["N", "8d", 0.3295, 0.25, 0.125]], "relaxed_in": "r²SCAN", "starting_structure": "a calculated one from the Materials Project"}, "ground_state": {"method": "r²SCAN", "program": "dft", "energy_above_hull_meV_per_atom": 0, "band_gap_eV": 3.35, "magnetic_order": "none"}, "notes_on_the_results": {"notes": ["With 2% less and more volume (steps of 0.02 in ln V), and the shape and atoms relaxed, the pressure changes by +2.30 and −2.13 GPa, which is a bulk modulus of 111 GPa. Each 1% of volume changes a by 0.08% and c by 0.85%.", "The r²SCAN gap changes by +80 meV when squeezed and by −83 meV when stretched, so dE/d ln V is −4.06 eV and dE/dP is 36.6 meV per GPa.", "The gap stays direct, so the least direct gap has nearly the same slope."]}, "run_times": {"this_property": ["r²SCAN relaxation in a fixed cell, 5 runs (8 atoms, 7×7×7 k-mesh): from 7 s (1 step) to 14 s (3 steps) on 4 vCPUs (AMD EPYC), summing to 54 s.", "r²SCAN single point with band energies, 3 runs (8 atoms, 5×5×5 k-mesh, bands at 37 k-points): 4 s each on 4 vCPUs (AMD EPYC), summing to 12 s.", "Together these used 4.4 vCPU-minutes."]}}